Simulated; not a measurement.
{"formula": "TiGaAl2", "space_group": "P4/mmm", "property": "Bader charges", "method": {"name": "r²SCAN, with Bader's analysis of the density", "program": "our DFT code", "known_error": "In our tests on over 100 crystals, our DFT code's and VASP's mean charges of an element differed by 0.01 e in the median, and by about 0.3 e at most, in perchlorates, where our DFT code's match a calculation with all the electrons."}, "notes": ["A Bader charge is not an oxidation state: in a salt it's usually smaller, and in an alloy it also counts how the atoms share the space.", "Our own script averages the atoms' charges, and gives any maximum of the density on a bond between two like atoms of a non-metal or metalloid to those atoms.", "Electrons between the atoms, as in an electride, count as an atom's unless the density has a maximum there."], "caution": "The crystal's structure or ground state is in some doubt; see the notes after the results.", "structure": {"cell": {"a": 3.955, "c": 3.91}, "sites": [["Ti", "1a", 0, 0, 0], ["Ga", "1c", 0.5, 0.5, 0], ["Al", "2e", 0, 0.5, 0.5]], "relaxed_in": "r²SCAN", "starting_structure": "a calculated one from the Alexandria database"}, "values": {"mean_charges_e": {"Ti": 0.93, "Ga": -1.25, "Al": 0.16}, "mean_basin_volumes_Å3": {"Ti": 11.9, "Ga": 20.4, "Al": 14.4}}, "ground_state": {"method": "r²SCAN", "program": "our DFT code", "energy_above_hull_meV_per_atom": 48, "magnetic_order": "none"}, "notes_on_the_results": {"notes": ["The remaining notes are on the crystal's structure and ground state.", "The crystal lies 48 meV per atom above another structure of this formula, one from OQMD in space group I4/mmm."]}, "run_times": {"this_property": ["Our DFT code, r²SCAN single point with Bader charges (4 atoms, 3,528 k-points): 26 s on 4 vCPUs (Intel Xeon)."]}}